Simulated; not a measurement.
{"formula": "La4GdSe5", "space_group": "R-3m", "property": "electric field gradients and quadrupole couplings", "method": {"name": "r²SCAN+rVV10", "program": "dft", "known_error": "In our tests on 74 crystals, none a known magnet or with a U, 83 quadrupole couplings lay typically 10% from the measured ones, but small ones can be far off, and in four salts with nearly degenerate d orbitals Fe's Mössbauer splittings were mostly 1.6 to 3 times too large."}, "notes": ["The gradients are for atoms at rest. Vzz is the tensor's principal value of largest size. A coupling is the size of eQVzz/h, for the isotope's tabulated quadrupole moment Q (Stone, IAEA, INDC(NDS)-0833, 2021). A site's number counts its element's sites in the structure's order.", "Spin–orbit coupling is left out, which can move the gradients at and beside Gd. In our tests it moved some heavy elements' by next to nothing, and Bi's in Bi₂Se₃ by over half.", "The gradient at Gd is less sure than the known error says: in our tests on three metals, Gd's was 0.4 to 1.6 times the measured one.", "The gradients are those of the magnetic state, whose order, uneven filling of the orbitals or slight distortion can give a site a gradient or an asymmetry that the structure's symmetry forbids. Where it makes a site's atoms differ, the largest is given. An NQR line leaves out the hyperfine field of that order, which would split it."], "caution": "Some of these results are doubtful; see the notes after them.", "values": {"sites": {"La1": {"Vzz_1e21_V_per_m2": -0.77, "asymmetry": 0.11, "Vzz_axis": "along c", "isotope": "139La", "quadrupole_coupling_size_MHz": 3.82, "highest_NQR_line_MHz": 0.818}, "La2": {"Vzz_1e21_V_per_m2": -0.5, "asymmetry": 0.31, "Vzz_axis": "at 50° to its shortest bond (to Se)", "isotope": "139La", "quadrupole_coupling_size_MHz": 2.47, "highest_NQR_line_MHz": 0.523}, "Gd": {"Vzz_1e21_V_per_m2": 1.4, "asymmetry": 0.4, "isotope": "155Gd", "quadrupole_coupling_size_MHz": 43.0, "highest_NQR_line_MHz": 22.1}, "Se1": {"Vzz_1e21_V_per_m2": 0.44, "asymmetry": 0.04}, "Se2": {"Vzz_1e21_V_per_m2": 0.58, "asymmetry": 0.06}, "Se3": {"Vzz_1e21_V_per_m2": -1.0, "asymmetry": 0.01}}}, "structure": {"cell": {"a": 4.251, "c": 52.392}, "sites": [["La", "6c", 0, 0, 0.2007], ["La", "6c", 0, 0, 0.3982], ["Gd", "3a", 0, 0, 0], ["Se", "3b", 0, 0, 0.5], ["Se", "6c", 0, 0, 0.0987], ["Se", "6c", 0, 0, 0.303]], "relaxed_in": "r²SCAN+rVV10", "starting_structure": "a guess, made by putting other elements into another crystal's structure, and relaxing or resizing it with learned potentials"}, "ground_state": {"method": "r²SCAN+rVV10", "program": "dft", "energy_above_hull_meV_per_atom": 6, "magnetic_order": "antiferromagnetic"}, "notes_on_the_results": {"notes": ["At La1, a coarser mesh of k-points changes the gradient by 6%.", "At La2, a coarser mesh of k-points changes the gradient by 7%.", "At Gd, Se1, Se2 and Se3, a coarser mesh of k-points may change the gradient by up to a quarter, or by 0.04 × 10²¹ V/m² where it is small.", "The remaining notes are on the crystal's structure and ground state.", "r²SCAN+rVV10 can choose the wrong magnetic order in a metal."]}, "run_times": {"this_property": ["r²SCAN+rVV10 single point with electric field gradients, 2 runs (20 atoms, spin-polarised): 2.6 min (168 k-points) and 4.6 min (378 k-points) on 16 vCPUs (Intel Xeon)."]}}